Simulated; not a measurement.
{"formula": "ZrSnS3", "space_group": "Pnma", "property": "surface energy and band edges", "of": {"face": "(1 0 0)", "termination": "Sn, with S (out of ZrS) at 1.17 Å, S at 1.71 Å, Zr (out of ZrS) at 2.73 Å and S at 4.13 Å beneath it as cut"}, "method": {"name": "r²SCAN+rVV10 on a slab, with HSE06 for the band edges that are marked so", "program": "dft", "known_error": "In our tests on ten faces, ionisation energies were on average 0.4 eV off in HSE06 and 0.8 in r²SCAN, and up to 1.1 and 1.7 too low (MgO), and seven faces' affinities 0.3 and 0.4 eV off on average, and up to 0.9 and 1.2; the surface energy is untested."}, "notes": ["Layers, chains or molecules can stay where the learned potential left them, with forces under the limit, so the outer atoms' moves are unsure.", "The cut isn't flat, but goes round some atoms.", "The cut breaks only long contacts, 3.9 Sn–S (3.07 Å) per nm², for the two new faces together.", "The slab is bare and stoichiometric. A learned potential (PET-OMat) chose its cut and starting positions, from which r²SCAN+rVV10 relaxed it, with its middle held. A reconstruction may have been missed.", "The values leave out spin–orbit coupling.", "The remaining notes are on the crystal's structure and ground state.", "The gap in r²SCAN+rVV10 is typically 20 to 30% too narrow, by our tests."], "values": {"surface_energy_J_per_m2": 0.33, "ionisation_energy_eV": 5.02, "electron_affinity_eV": 3.89, "ionisation_energy_hse06_eV": 5.17, "electron_affinity_hse06_eV": 3.64, "gap_at_face_eV": 1.13, "tensile_surface_stress_averaged_over_directions_N_per_m": 0.1, "outer_atoms_move_out_from_slab_middle_A": {"Sn": -0.12}}, "structure": {"cell": {"a": 9.303, "b": 3.728, "c": 13.83}, "sites": [["Zr", "4c", 0.1622, 0.25, 0.0484], ["Sn", "4c", 0.0445, 0.25, 0.6715], ["S", "4c", 0.0113, 0.25, 0.8921], ["S", "4c", 0.1702, 0.25, 0.4928], ["S", "4c", 0.2719, 0.25, 0.2167]], "relaxed_in": "r²SCAN+rVV10", "starting_structure": "a measured one from the Crystallography Open Database", "slab": {"atoms": 60, "thickness_A": 27.9, "surface_cell": {"a": 3.73, "b": 13.83, "gamma": 90.0}}}, "ground_state": {"method": "r²SCAN+rVV10", "program": "dft", "energy_above_hull_meV_per_atom": 0, "magnetic_order": "none"}, "run_times": {"this_property": ["The learned potential PET-OMat, first guess at the structure, which DFT may not use (20 atoms): 11 s on 4 vCPUs (AMD EPYC).", "The learned potential PET-OMat, screening and relaxations of candidate slabs, 3 runs (at most 128 atoms): from 53 s (1 face) to 5.1 min (14 faces) on 16 vCPUs (Intel Xeon), summing to 7.2 min.", "r²SCAN+rVV10 relaxation in a fixed cell, 6 runs (cell with vacuum): from 21 s (20 atoms, 10 k-points, 7 steps) to 68 s (60 atoms, 10 k-points, 6 steps) on 16 vCPUs (AMD EPYC), summing to 4.2 min.", "r²SCAN+rVV10 single point, 6 runs: from 13 s (20 atoms, 36 k-points) to 35 s (40 atoms, 4 k-points, cell with vacuum) on 4 vCPUs (AMD EPYC), summing to 2.2 min.", "r²SCAN+rVV10 single point, 7 runs: from 11 s (20 atoms, 80 k-points) to 56 s (60 atoms, 12 k-points, cell with vacuum) on 16 vCPUs (AMD EPYC), summing to 3.4 min.", "r²SCAN+rVV10 single point with band energies, 3 runs (bands at 21 k-points, cell with vacuum): from 49 s (40 atoms, 18 k-points) to 1.9 min (60 atoms, 12 k-points) on 16 vCPUs (AMD EPYC), summing to 4.0 min.", "r²SCAN+rVV10 single point with band energies, 2 runs (20 atoms, bands at 1 k-point): 16 s (24 k-points) and 17 s (32 k-points) on 4 vCPUs (AMD EPYC).", "HSE06 single point with band energies (20 atoms, 32 k-points, bands at 3 k-points): 28 s on 32 vCPUs (AMD EPYC).", "HSE06 single point, 3 runs (cell with vacuum): from 3.4 min (20 atoms, 8 k-points) to 16 min (40 atoms, 5 k-points) on 16 vCPUs (AMD EPYC), summing to 30 min.", "Together these used 14 vCPU-hours.", "These runs were for 3 cuts of its faces together."]}}